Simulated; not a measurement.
{"formula": "Y2IrAl7Ge4", "space_group": "P-42_1m", "property": "relaxed structure and formation energy", "method": {"name": "r²SCAN", "program": "dft", "known_error": "On alloys and other crystals with few anions or none in our tests, it missed measured formation enthalpies by 0.05 eV per atom and volumes by 1.5% on average. Its competing phases and elements may have used any of our builds. Put on one zero, their energies agreed within 0.13 meV per atom in nine of ten, but about one magnetic run in fifty ended in another state."}, "notes": ["A learned potential took the relaxation's first steps, and DFT finished it. No distortion of lower symmetry was looked for, except any that an order of spins or orbitals brings, so the crystal may be unstable against one.", "The values with spin–orbit coupling rest on a further run, with no atom moved. All the others leave it out.", "The hull is built from a list of measured and predicted phases of these elements, in the same method. Most of those were relaxed by a learned potential and then loosely by DFT, which in a few left the potential's cell as it was.", "In our tests the cohesive energies of 22 transition metals missed by 0.4 eV per atom on average, and a compound carries its elements' errors in proportion.", "The states at the Fermi level are averaged over about 0.1 eV.", "A label such as Al1 counts that element's sites, in the structure's order.", "The formation energy is relative to hcp Y (ferromagnetic in r²SCAN, unlike the real metal; the moments lower that metal by about 40 meV per Y atom), fcc Ir, fcc Al and diamond Ge.", "Our list of phases has no other structure of this formula, so none was compared."], "structure": {"cell": {"a": 5.908, "c": 15.253}, "sites": [["Y", "4d", 0, 0, 0.262], ["Ir", "2a", 0, 0, 0], ["Al", "2c", 0, 0.5, 0.3546], ["Al", "4e", 0.2066, 0.7066, 0.5721], ["Al", "4e", 0.2436, 0.7436, 0.9116], ["Al", "4e", 0.2569, 0.7569, 0.089], ["Ge", "2c", 0, 0.5, 0.1929], ["Ge", "2c", 0, 0.5, 0.7949], ["Ge", "4e", 0.28, 0.78, 0.4119]], "relaxed_in": "r²SCAN", "before_relaxation": {"source": "a guess, made by putting other elements into another crystal's structure, and relaxing or resizing it with learned potentials", "space_group": "P-42_1m", "cell": {"a": 5.907, "c": 15.18}, "sites": [["Y", "4d", 0, 0, 0.2617], ["Ir", "2a", 0, 0, 0], ["Al", "2c", 0, 0.5, 0.3563], ["Al", "4e", 0.2085, 0.7085, 0.5714], ["Al", "4e", 0.2446, 0.7446, 0.9115], ["Al", "4e", 0.2559, 0.7559, 0.0893], ["Ge", "2c", 0, 0.5, 0.1937], ["Ge", "2c", 0, 0.5, 0.795], ["Ge", "4e", 0.2827, 0.7827, 0.4104]]}}, "values": {"formation_energy_eV_per_atom": -0.549, "energy_above_hull_meV_per_atom": 19, "cohesive_energy_eV_per_atom": 4.55, "band_gap_eV": 0.0, "states_at_fermi_level_per_eV_per_atom": 0.18, "unenhanced_sommerfeld_coefficient_mJ_per_K2_per_mol_of_atoms": 0.43, "density_g_per_cm3": 5.3, "volume_Å3_per_atom": 19.02, "magnetic_order": "none", "formation_energy_with_spin_orbit_eV_per_atom": -0.55, "band_gap_with_spin_orbit_eV": 0.0, "states_at_fermi_level_with_spin_orbit_per_eV_per_atom": 0.18, "dimensions_of_bonding": 3, "is_polar": false, "nearest_neighbours_Å": {"Al–Ge": 2.47, "Ir–Al": 2.49, "Y–Ge": 3.08}, "neighbours": {"Y": "6 Ge (2 at 3.08, 2 at 3.11 and 2 at 3.14 Å) and 8 Al (2 at 3.27, 2 at 3.30 and 4 at 3.37 Å)", "Ir": "8 Al at 2.49 Å [cube]", "Al1": "3 Ge (1 at 2.47 and 2 at 2.50 Å), 2 Al at 2.69 Å and 4 Y at 3.27 Å", "Al2": "3 Ge (1 at 2.52 and 2 at 2.53 Å), 1 Al at 2.69 Å and 2 Y at 3.30 Å", "Al3 and Al4": "2 Ir at 2.49 Å, 2 Ge at 2.67 to 2.70 Å, 5 Al at 2.71 to 3.03 Å and 2 Y at 3.37 Å", "Ge1": "5 Al (1 at 2.47 and 4 at 2.67 Å) and 4 Y at 3.14 Å", "Ge2": "4 Al at 2.70 Å and 4 Y at 3.08 Å", "Ge3": "4 Al (1 at 2.50, 1 at 2.52 and 2 at 2.53 Å) and 2 Y at 3.11 Å"}, "shortest_distances_of_other_pairs_Å": {"Ge–Ge": 3.65, "Y–Ir": 4.0}, "lowest_mixture_of_other_formulas": [{"formula": "YIrAl4Ge2", "space_group": "R-3m", "share_of_atoms": 0.571, "formation_energy_eV_per_atom": -0.691, "structure_is_by_analogy": true}, {"formula": "YAl2Ge2", "space_group": "P-3m1", "share_of_atoms": 0.357, "formation_energy_eV_per_atom": -0.485, "structure_is_from": "the Materials Project"}, {"formula": "Al", "share_of_atoms": 0.071}], "energy_above_that_mixture_meV_per_atom": 19}, "notes_on_the_results": {"notes": ["The relaxed crystal is itself among the listed phases, one built by analogy with a form of Ce₂IrAl₇Ge₄.", "No moments survive from a start with parallel spins.", "It has no gap, as the valence and conduction bands overlap, by at least 0.40 eV.", "With spin–orbit coupling it has no gap, as the valence and conduction bands overlap by at least 0.28 eV. Without it there is none, as they overlap by at least 0.40 eV. The two overlaps come from different k-points, so a change in them needn't all be the coupling's."]}, "run_times": {"relaxation_and_ground_state": ["The learned potential PET-MAD, first guess at the structure, which DFT may not use (28 atoms): 9 s on 4 vCPUs (AMD EPYC).", "r²SCAN single point, 2 runs (28 atoms): 28 s (72 k-points, light settings) and 31 s (16 k-points, spin-polarised) on 4 vCPUs (AMD EPYC).", "r²SCAN single point, 2 runs (28 atoms): 21 s (72 k-points, spin-polarised, light settings) and 28 s (196 k-points) on 16 vCPUs (AMD EPYC).", "r²SCAN relaxation (28 atoms, 100 k-points, 4 steps): 21 s on 16 vCPUs (AMD EPYC).", "r²SCAN single point with band energies, 4 runs (28 atoms, 100 k-points): from 15 s (bands at 17 k-points) to 75 s (bands at 162 k-points) on 16 vCPUs (AMD EPYC), summing to 2.2 min.", "r²SCAN single point with density of states (28 atoms, 36 k-points, 288-point k-mesh for the density of states): 23 s on 16 vCPUs (AMD EPYC).", "r²SCAN+SOC single point with density of states (28 atoms, 36 k-points, 288-point k-mesh for the density of states): 91 s on 16 vCPUs (AMD EPYC).", "r²SCAN+SOC single point with band energies (28 atoms, 36 k-points, bands at 12 k-points): 34 s on 16 vCPUs (AMD EPYC).", "Together these used 99 vCPU-minutes."]}}